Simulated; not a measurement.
{"series": "Films of YAu2Si2 (ThCr2Si2 type) with diffuse faces", "what_changes": "the face and the current's direction", "about": "These values are gathered from the members' own records, and the series may have further members that aren't given here. A pair of members is compared in the methods that have both. The methods disagree on it if two put it in opposite orders, each by more than any stated margin, and it's otherwise too close to tell if one is within that margin. Signs are counted likewise. A percentage is null where the mean size is within the margin. Agreement between methods doesn't show that they're right.", "quantities": [{"quantity": "the resistivity at 10 nm and 295 K, in µΩ cm", "methods_and_checks": ["Plane-wave PAW DFT, on perfect crystals, each at its functional's own 0 K lattice. Each film or square line is a flawless single crystal at 295 K, with the bulk's bands, and with walls that are assumed to scatter every electron diffusely. Grain boundaries, liners, surface states and confinement are left out, so the narrowest widths only show that model's limit. It's solved in the relaxation-time approximation, in which each state takes the transport time of the nearest patch of the Fermi surface in the bulk's full Boltzmann solution for scattering by phonons. A mean is over 192 evenly spread orientations, as for long grains in series. This model passed its lab check on elemental metals' films. With diffuse faces the main method differed from 16 measured rises in resistivity of thin single-crystal films, of 6 elemental metals and nearly all from one laboratory, by 39% on average (12 too low), where our limit for passing is 50%, and gave about half of the one magnet's. It differed from 12 less certain values by a factor of 1.5 on average. An earlier study of this model missed a stricter limit on more films. Lines are unchecked. No compound has a firm check. The indices count a conventional cell whose a, b and c are 4.25, 4.25 and 10.17 Å."], "members": [{"member": "(001), with the current along [100]", "r²SCAN": 24.5, "PBEsol": 23.2, "RPBE": 25.9, "r²SCAN with spin–orbit coupling": 26.8}, {"member": "(001), with the current at right angles to [100]", "r²SCAN": 24.5, "PBEsol": 23.2, "RPBE": 25.9, "r²SCAN with spin–orbit coupling": 26.8}, {"member": "(100), with the current along [010]", "r²SCAN": 28.4, "PBEsol": 26.3, "RPBE": 28.9, "r²SCAN with spin–orbit coupling": 30.9}, {"member": "(100), with the current at right angles to [010]", "r²SCAN": 24.5, "PBEsol": 22.2, "RPBE": 24.4, "r²SCAN with spin–orbit coupling": 27.0}, {"member": "(110), with the current along [1-11]", "r²SCAN": 25.1, "PBEsol": 23.3, "RPBE": 25.7, "r²SCAN with spin–orbit coupling": 27.5}, {"member": "(110), with the current at right angles to [1-11]", "r²SCAN": 26.5, "PBEsol": 24.7, "RPBE": 27.6, "r²SCAN with spin–orbit coupling": 28.8}, {"member": "(101), with the current along [010]", "r²SCAN": 28.4, "PBEsol": 26.5, "RPBE": 29.0, "r²SCAN with spin–orbit coupling": 30.8}, {"member": "(101), with the current at right angles to [010]", "r²SCAN": 25.3, "PBEsol": 23.1, "RPBE": 25.4, "r²SCAN with spin–orbit coupling": 27.8}, {"member": "(111), with the current along [1-10]", "r²SCAN": 27.4, "PBEsol": 25.5, "RPBE": 28.7, "r²SCAN with spin–orbit coupling": 29.7}, {"member": "(111), with the current at right angles to [1-10]", "r²SCAN": 24.9, "PBEsol": 22.6, "RPBE": 24.8, "r²SCAN with spin–orbit coupling": 27.5}], "agreement": {"margin": 0.3, "all methods": {"on_each_member's_sign": {"agree": 10, "disagree": 0}, "on_each_pair's_order": {"agree": 30, "disagree": 4, "too_close_to_tell": 11}}, "PBEsol against r²SCAN": {"on_each_member's_sign": {"agree": 10, "disagree": 0}, "on_each_pair's_order": {"agree": 33, "disagree": 2, "too_close_to_tell": 10}, "mean_difference": -1.89, "mean_absolute_difference_as_percent_of_the_mean_size": 7.3, "mean_absolute_difference_in_changes_between_members_as_percent_of_their_mean_size": 23.1}, "RPBE against r²SCAN": {"on_each_member's_sign": {"agree": 10, "disagree": 0}, "on_each_pair's_order": {"agree": 31, "disagree": 4, "too_close_to_tell": 10}, "mean_difference": 0.68, "mean_absolute_difference_as_percent_of_the_mean_size": 2.8, "mean_absolute_difference_in_changes_between_members_as_percent_of_their_mean_size": 38.8}, "r²SCAN with spin–orbit coupling against r²SCAN": {"on_each_member's_sign": {"agree": 10, "disagree": 0}, "on_each_pair's_order": {"agree": 38, "disagree": 0, "too_close_to_tell": 7}, "mean_difference": 2.41, "mean_absolute_difference_as_percent_of_the_mean_size": 9.3, "mean_absolute_difference_in_changes_between_members_as_percent_of_their_mean_size": 7.0}}}]}